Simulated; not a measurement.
{"formula": "KB5O6(OH)4·2H2O", "space_group": "Aea2", "property": "one free layer's structure and bands, and the energy to peel it off the crystal", "method": {"name": "r²SCAN+rVV10, with HSE06 for the gap that is marked so", "program": "dft", "known_error": "In our tests its exfoliation energies lay within the wide scatter of measurements for three crystals and 35% under the one measurement for a fourth, the gaps of 11 monolayers were on average a fifth narrower than tunnelling spectra give on a substrate (which itself narrows them), and the ionisation energies of three dichalcogenides were within 0.15 eV of the usual values on a substrate, so that with the narrow gaps their affinities came out 0.4 to 0.6 eV too large, while wide-gap BN's ionisation energy was 1.5 eV too small. Those tests were all without HSE06."}, "notes": ["The layers touch through hydrogen atoms and may be held by hydrogen bonds, which hold none of the crystals in our tests.", "The layer's values leave out spin–orbit coupling.", "The shortest contact between the crystal's layers is H–O.", "The layer was relaxed with about 14 Å of vacuum between its images, keeping its symmetry, and wasn't tested for distortions or unstable vibrations. Its cell is converged to about 0.3% by its stress, with any steps made between relaxations in fixed cells.", "The space group and the ground state are the bulk crystal's, as are the sizes of the errors in the later notes, though their warnings about the method hold for the layer too.", "The remaining notes are on the crystal's structure and ground state.", "The gap in r²SCAN+rVV10 is typically 20 to 30% too narrow, by our tests."], "caution": "Some of these results are doubtful; see the notes after them.", "structure": {"free_layer": {"layer_group_in_its_standard_setting": "pb2n", "cell": {"a": 8.753, "b": 11.001, "gamma": 90.0}, "columns": ["element", "x", "y", "height_Å"], "atoms": [["K", 0.0596, 0.0, 0.0], ["K", 0.5596, 0.5, 0.0], ["H", 0.3034, 0.4926, -2.812], ["H", 0.8034, 0.0074, -2.812], ["H", 0.267, 0.6647, -1.787], ["H", 0.767, 0.8353, -1.787], ["H", 0.2275, 0.2606, -1.778], ["H", 0.7275, 0.2394, -1.778], ["H", 0.2106, 0.4738, -1.495], ["H", 0.7106, 0.0262, -1.495], ["H", 0.2106, 0.5262, 1.495], ["H", 0.7106, 0.9738, 1.495], ["H", 0.2275, 0.7394, 1.778], ["H", 0.7275, 0.7606, 1.778], ["H", 0.267, 0.3353, 1.787], ["H", 0.767, 0.1647, 1.787], ["H", 0.3034, 0.5074, 2.812], ["H", 0.8034, 0.9926, 2.812], ["B", 0.3503, 0.809, -0.958], ["B", 0.8502, 0.691, -0.958], ["B", 0.0493, 0.2947, -0.652], ["B", 0.5493, 0.2053, -0.652], ["B", 0.4539, 0.0, 0.0], ["B", 0.9539, 0.5, 0.0], ["B", 0.0493, 0.7053, 0.652], ["B", 0.5493, 0.7947, 0.652], ["B", 0.3503, 0.191, 0.958], ["B", 0.8502, 0.309, 0.958], ["O", 0.3086, 0.5045, -1.861], ["O", 0.8086, 0.9955, -1.861], ["O", 0.2503, 0.7526, -1.788], ["O", 0.7503, 0.7474, -1.788], ["O", 0.1452, 0.2182, -1.346], ["O", 0.6452, 0.2818, -1.346], ["O", 0.3582, 0.9316, -0.916], ["O", 0.8582, 0.5684, -0.916], ["O", 0.057, 0.4171, -0.76], ["O", 0.557, 0.0829, -0.76], ["O", 0.4426, 0.7374, -0.129], ["O", 0.9426, 0.7626, -0.129], ["O", 0.4426, 0.2626, 0.129], ["O", 0.9426, 0.2374, 0.129], ["O", 0.057, 0.5829, 0.76], ["O", 0.557, 0.9171, 0.76], ["O", 0.3582, 0.0684, 0.916], ["O", 0.8582, 0.4316, 0.916], ["O", 0.1452, 0.7818, 1.346], ["O", 0.6452, 0.7182, 1.346], ["O", 0.2503, 0.2474, 1.788], ["O", 0.7503, 0.2526, 1.788], ["O", 0.3086, 0.4955, 1.861], ["O", 0.8086, 0.0045, 1.861]], "relaxed_in": "r²SCAN+rVV10"}, "bulk_crystal": {"cell": {"a": 10.951, "b": 11.071, "c": 8.826}, "sites": [["K", "4a", 0, 0, -0.0017], ["H", "8b", 0.0119, 0.2427, 0.2699], ["H", "8b", 0.0237, 0.3566, 0.1639], ["H", "8b", 0.1609, 0.1721, 0.7295], ["H", "8b", 0.251, 0.3147, 0.1442], ["B", "4a", 0, 0, 0.4025], ["B", "8b", 0.1909, 0.0949, 0.3071], ["B", "8b", 0.2067, 0.4454, 0.9996], ["O", "8b", 0.0145, 0.1736, 0.7571], ["O", "8b", 0.0672, 0.0855, 0.3051], ["O", "8b", 0.0836, 0.4305, 1.0003], ["O", "8b", 0.215, 0.3851, 0.5917], ["O", "8b", 0.2379, 0.0268, 0.9031], ["O", "8b", 0.2486, 0.1742, 0.2135]], "relaxed_in": "r²SCAN+rVV10", "starting_structure": "a calculated one from the Materials Project"}}, "values": {"exfoliation_energy_meV_per_Å2": 32.3, "exfoliation_energy_meV_per_atom": 60, "exfoliation_energy_without_relaxing_the_layer_meV_per_Å2": 40.1, "layer_band_gap_eV": 5.94, "layer_gap_is_direct": true, "layer_valence_top_at": "Γ", "layer_conduction_bottom_at": "Γ", "layer_band_gap_hse06_eV": 6.74, "layer_ionisation_energy_eV": 6.94, "layer_electron_affinity_eV": 1.0, "layer_magnetic_order": "none", "layer_thickness_between_outermost_nuclei_Å": 5.62, "layer_strain_when_freed_percent": {"least": -0.8, "greatest": 0.5}, "layer_spacing_in_the_crystal_Å": 5.54, "shortest_contact_between_layers_Å": 1.67}, "ground_state": {"method": "r²SCAN+rVV10", "program": "dft", "energy_above_hull_meV_per_atom": 6, "magnetic_order": "none"}, "notes_on_the_results": {"notes": ["In the search for a better stacking of the layers, at least one stacking formed or broke a bond as its atoms relaxed, and is counted as it was before that.", "Where the edges lie is less sure than the gap, since other valleys may come close.", "In HSE06, by the DFT code, at the same positions and without spin–orbit coupling, the layer's gap is 6.74 eV, direct or nearly so. The crystal's gap in HSE06 is 7.57 eV.", "The lowest empty level lies so near the vacuum's that it may be a diffuse state, which spreads out from the layer's faces. Its depth, and so the gap and the affinity, can depend much on the functional.", "The remaining notes are on the crystal's structure and ground state.", "Learned potentials relaxed some other structures of this formula and put them higher, and DFT didn't calculate them, so one may still be lower."]}, "run_times": {"this_property": ["r²SCAN+rVV10 single point, 16 runs (52 atoms): from 18 s to 32 s (both of those: 45 k-points) on 16 vCPUs (AMD EPYC), summing to 6.4 min.", "r²SCAN+rVV10 relaxation in a fixed cell, 7 runs (52 atoms): from 37 s (9 k-points, cell with vacuum, 6 steps) to 2.4 min (45 k-points, 24 steps) on 16 vCPUs (AMD EPYC), summing to 8.1 min.", "r²SCAN+rVV10 single point with band energies, 2 runs (52 atoms, 6 k-points, cell with vacuum): 26 s (bands at 9 k-points) and 71 s (bands at 33 k-points) on 16 vCPUs (AMD EPYC).", "HSE06 single point with band energies (52 atoms, 4 k-points, bands at 1 k-point, cell with vacuum): 40 s on 32 vCPUs (AMD EPYC).", "HSE06 single point (52 atoms, 16 k-points): 32 s on 16 vCPUs (AMD EPYC).", "Together these used 4.8 vCPU-hours."]}}